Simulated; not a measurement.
{"series": "cyclo[C(CHCH3)CCHCHCH]* → cyclo[C(CCH3)CCHCHCH]* + H*, on the clean faces of conductors", "what_changes": "the face", "about": "These values are gathered from the members' own records, and the series may have further members that aren't given here. A pair of members is compared in the methods that have both. The methods disagree on it if two put it in opposite orders, each by more than any stated margin, and it's otherwise too close to tell if one is within that margin. Signs are counted likewise. A percentage is null where the mean size is within the margin. Agreement between methods doesn't show that they're right.", "quantities": [{"quantity": "the reaction's energy, in eV", "methods_and_checks": ["Plane-wave PAW DFT. rev-vdW-DF2 made the structures and vibrations, from starts that learned potentials proposed, and r²SCAN+rVV10, optB88-vdW and RPBE are single points on those structures. optB88-vdW is close kin to rev-vdW-DF2, so their agreement shows little, and RPBE has no dispersion, so it binds large fragments too weakly. A star marks what is adsorbed. Each fragment is alone in its cell on a clean face, where a film that grows is crowded and rough. Energies are electronic, with no zero-point energy unless they say so. Against 9 binding energies of H, O and small molecules on Ru, Rh and Ir, derived from measurements, the mean absolute error was 0.33 eV (29% of the mean size) in rev-vdW-DF2, 0.49 (43%) in r²SCAN+rVV10, 0.33 (29%) in optB88-vdW and 0.29 (25%) in RPBE. In rev-vdW-DF2, all of them were too strong. RPBE's error is mostly that of NH₃ and two alkanes, which it binds too weakly or not at all. In rev-vdW-DF2, 7 differences between them of over 0.2 eV (0.61 on average) were 25% off, and 100% had the right sign. So rev-vdW-DF2 missed our pass mark (0.2 eV and 25%, with differences under 50% off and 85% right in sign). Trends between faces are barely tested. No measured case had a halogen, a precursor or a large ligand, or was on Mo or a compound."], "members": [{"member": "NiSi(111)", "rev-vdW-DF2": 0.19, "r²SCAN+rVV10": 0.21, "optB88-vdW": 0.14, "RPBE": 0.03}, {"member": "NiSi₂(111)", "rev-vdW-DF2": 0.48, "r²SCAN+rVV10": 0.43, "optB88-vdW": 0.44, "RPBE": 0.37}], "agreement": {"margin": 0.05, "all methods but RPBE": {"on_each_member's_sign": {"agree": 2, "disagree": 0}, "on_each_pair's_order": {"agree": 1, "disagree": 0}}, "all methods": {"on_each_member's_sign": {"agree": 1, "disagree": 0, "too_close_to_tell": 1}, "on_each_pair's_order": {"agree": 1, "disagree": 0}}, "r²SCAN+rVV10 against rev-vdW-DF2": {"on_each_member's_sign": {"agree": 2, "disagree": 0}, "on_each_pair's_order": {"agree": 1, "disagree": 0}, "mean_difference": -0.015, "mean_absolute_difference_as_percent_of_the_mean_size": 10.4, "mean_absolute_difference_in_changes_between_members_as_percent_of_their_mean_size": 24.1}, "optB88-vdW against rev-vdW-DF2": {"on_each_member's_sign": {"agree": 2, "disagree": 0}, "on_each_pair's_order": {"agree": 1, "disagree": 0}, "mean_difference": -0.045, "mean_absolute_difference_as_percent_of_the_mean_size": 13.4, "mean_absolute_difference_in_changes_between_members_as_percent_of_their_mean_size": 3.4}, "RPBE against rev-vdW-DF2": {"on_each_member's_sign": {"agree": 1, "disagree": 0, "too_close_to_tell": 1}, "on_each_pair's_order": {"agree": 1, "disagree": 0}, "mean_difference": -0.135, "mean_absolute_difference_as_percent_of_the_mean_size": 40.3, "mean_absolute_difference_in_changes_between_members_as_percent_of_their_mean_size": 17.2}}}, {"quantity": "the barrier, as the rise from the reactants to the highest of them, the top and the products, in eV", "methods_and_checks": ["Plane-wave PAW DFT. rev-vdW-DF2 made the structures and vibrations, from starts that learned potentials proposed, and r²SCAN+rVV10, optB88-vdW and RPBE are single points on those structures. optB88-vdW is close kin to rev-vdW-DF2, so their agreement shows little, and RPBE has no dispersion, so it binds large fragments too weakly. A star marks what is adsorbed. Each fragment is alone in its cell on a clean face, where a film that grows is crowded and rough. Energies are electronic, with no zero-point energy unless they say so. Against 15 barriers of small molecules on Ru, Rh, Ir and NiAl, derived from measurements (three are those of functionals that match molecular beams, one of them RPBE), the mean absolute error was 0.41 eV (46% of the mean size) in rev-vdW-DF2, 0.50 (55%) in r²SCAN+rVV10, 0.35 (39%) in optB88-vdW and 0.16 (18%) in RPBE. On average rev-vdW-DF2 put the 7 from the gas 0.56 eV (77%) too low, the 5 splittings on the surface 0.29 eV (31%) too low and the 3 recombinations 0.28 eV (22%) too high. In rev-vdW-DF2, 29 differences between them of over 0.2 eV (0.87 on average) were 58% off, and 86% had the right sign. So rev-vdW-DF2 missed our pass mark (0.2 eV and 25%, with differences under 50% off and 85% right in sign). RPBE met it. Trends between faces are barely tested. No measured case had a halogen, a precursor or a large ligand, or was on Mo or a silicide."], "members": [{"member": "NiSi(111)", "rev-vdW-DF2": 1.15, "r²SCAN+rVV10": 1.26, "optB88-vdW": 1.12, "RPBE": 1.03}, {"member": "NiSi₂(111)", "rev-vdW-DF2": 1.23, "r²SCAN+rVV10": 1.33, "optB88-vdW": 1.23, "RPBE": 1.21}], "agreement": {"margin": 0.05, "all methods but RPBE": {"on_each_member's_sign": {"agree": 2, "disagree": 0}, "on_each_pair's_order": {"agree": 1, "disagree": 0}}, "all methods": {"on_each_member's_sign": {"agree": 2, "disagree": 0}, "on_each_pair's_order": {"agree": 1, "disagree": 0}}, "r²SCAN+rVV10 against rev-vdW-DF2": {"on_each_member's_sign": {"agree": 2, "disagree": 0}, "on_each_pair's_order": {"agree": 1, "disagree": 0}, "mean_difference": 0.105, "mean_absolute_difference_as_percent_of_the_mean_size": 8.8, "mean_absolute_difference_in_changes_between_members_as_percent_of_their_mean_size": 12.5}, "optB88-vdW against rev-vdW-DF2": {"on_each_member's_sign": {"agree": 2, "disagree": 0}, "on_each_pair's_order": {"agree": 1, "disagree": 0}, "mean_difference": -0.015, "mean_absolute_difference_as_percent_of_the_mean_size": 1.3, "mean_absolute_difference_in_changes_between_members_as_percent_of_their_mean_size": 37.5}, "RPBE against rev-vdW-DF2": {"on_each_member's_sign": {"agree": 2, "disagree": 0}, "on_each_pair's_order": {"agree": 1, "disagree": 0}, "mean_difference": -0.07, "mean_absolute_difference_as_percent_of_the_mean_size": 5.9, "mean_absolute_difference_in_changes_between_members_as_percent_of_their_mean_size": 125.0}}}]}